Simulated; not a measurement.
{"formula": "Ta2Co3P", "space_group": "P6_3/mmc", "property": "Bader charges", "method": {"name": "r²SCAN, with Bader's analysis of the density", "program": "our DFT code", "known_error": "In our tests on over 100 crystals, our DFT code's and VASP's mean charges of an element differed by 0.01 e in the median, and by about 0.3 e at most, in perchlorates, where our DFT code's match a calculation with all the electrons."}, "notes": ["A Bader charge is not an oxidation state: in a salt it's usually smaller, and in an alloy it also counts how the atoms share the space.", "Our own script averages the atoms' charges, and gives any maximum of the density on a bond between two like atoms of a non-metal or metalloid to those atoms.", "Electrons between the atoms, as in an electride, count as an atom's unless the density has a maximum there.", "The values leave out spin–orbit coupling.", "The remaining notes are on the crystal's structure and ground state.", "r²SCAN puts the magnetic metals Cr, Fe and Co too low in energy beside many of their compounds, so one that has been made can seem unstable, most of all where that element is among its competing phases."], "caution": "The crystal's structure or ground state is in some doubt; see the notes after the results.", "values": {"mean_charges_e": {"Ta": 1.13, "Co": -0.45, "P": -0.91}, "mean_basin_volumes_Å3": {"Ta": 13.2, "Co": 11.1, "P": 13.6}}, "structure": {"cell": {"a": 4.786, "c": 7.404}, "sites": [["Ta", "4f", "1/3", "2/3", 0.0607], ["Co", "6h", 0.8327, 0.6654, 0.25], ["P", "2a", 0, 0, 0]], "relaxed_in": "r²SCAN", "starting_structure": "a calculated one from the Alexandria database"}, "ground_state": {"method": "r²SCAN", "program": "our DFT code", "energy_above_hull_meV_per_atom": 56, "magnetic_order": "ferromagnetic", "kind_of_order_is_decided_in_this_method": false}, "notes_on_the_results": {"notes": ["The remaining notes are on the crystal's structure and ground state.", "The magnetic order is undecided, since the lowest states are too close to rank with confidence. DFT often gives a metal weak moments that the real one lacks, so this one's may not be real."]}, "run_times": {"this_property": ["Our DFT code, r²SCAN single point with Bader charges (12 atoms, 847 k-points, spin-polarised): 32 s on 16 vCPUs (AMD EPYC)."]}}